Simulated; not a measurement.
{"formula": "La3Y2ScTe6", "space_group": "C2/m", "property": "orbital make-up of the electronic states", "method": {"name": "r²SCAN+rVV10, with Löwdin's projections of the states", "program": "our DFT code", "known_error": "In our tests on 61 crystals, our DFT code and VASP agreed within 0.05 eV on a centre and 1 point on a share nine times in ten, but another choice of orbitals often changes a share by 10 to 60% of itself, and typically moves a centre by 0.1 eV, or by 0.3 for an early metal's d and 0.7 for a metal's p."}, "notes": ["Our DFT code projects the states on free atoms' orbitals, made orthogonal by Löwdin's method, and our own script averages over energy, so counts and shares are approximate.", "A shell's centre is the mean energy of the middle 80% of its filled states, over all its element's atoms, and its marks are the means around their 10% and 90% points. Its count includes its share of the bonds, so a formally empty shell has one too.", "Energies are from the Fermi level, and states are counted down to −12 eV, or −17 for La 5d, Y 4d, Sc 3d, Te 5s and Te 5p. A shell may have gaps between its marks, so its centre is a mean and needn't be a level. Weight in a distant band can pull a mark far out, and the centre too.", "Densities of states are of both spins, and are converged to about 5%, except beside narrow peaks and in dips. Those at the Fermi level are averaged over about 0.1 eV, so beside a steep edge they take in its tail.", "The rest of the states lies in shells that aren't named, such as most elements' outer s, or in no orbital, as between the atoms. Most metals' empty p shells aren't projected on, so their neighbours' counts and shares take in part of that weight.", "The d shells of La, Y and Sc are wide enough to take in part of the neighbours' states, so their weight in the filled states and at the Fermi level can be too high.", "The f shell of La is empty in the free atom, so its count is mixed in from other states, and its weight in the filled states and at the Fermi level depends much on the projection.", "These states are calculated without spin–orbit coupling, which would split Te 5p."], "structure": {"cell": {"a": 19.359, "b": 4.396, "c": 8.898, "beta": 104.31}, "sites": [["La", "2a", 0, 0, 0], ["La", "4i", 0.3301, 0, 0.6642], ["Y", "4i", 0.3337, 0, 0.1672], ["Sc", "2c", 0, 0, 0.5], ["Te", "4i", 0.1576, 0, 0.5899], ["Te", "4i", 0.1703, 0, 0.0741], ["Te", "4i", 0.498, 0, 0.2697]], "relaxed_in": "r²SCAN+rVV10", "starting_structure": "a calculated one from the Alexandria database"}, "values": {"filled_shells": {"La 5d": {"electrons_per_atom": 2.3, "centre_eV": null, "lower_mark_eV": null, "upper_mark_eV": -0.3}, "La 4f": {"electrons_per_atom": 0.2, "centre_eV": -1.91, "lower_mark_eV": -4.5, "upper_mark_eV": -0.1}, "Y 4d": {"electrons_per_atom": 2.2, "centre_eV": null, "lower_mark_eV": null, "upper_mark_eV": -0.3}, "Sc 3d": {"electrons_per_atom": 1.9, "centre_eV": -2.64, "lower_mark_eV": -6.8, "upper_mark_eV": -0.2}, "Te 5s": {"electrons_per_atom": 1.6, "centre_eV": -12.59, "lower_mark_eV": -12.9, "upper_mark_eV": -12.4}, "Te 5p": {"electrons_per_atom": 4.5, "centre_eV": -4.32, "lower_mark_eV": -5.5, "upper_mark_eV": -3.4}}, "states_at_the_fermi_level_per_eV_per_atom": 0.66, "mean_states_per_eV_per_atom_in_ranges_from_the_fermi_level": {"−1.5 to 0 eV": 0.33, "−0.3 to 0 eV": 0.57, "0 to 0.3 eV": 0.74, "0 to 1.5 eV": 2.08}, "shares_at_the_fermi_level_percent": {"La 5d": 37, "Y 4d": 22, "Sc 3d": 19, "La 4f": 9, "Te 5p": 6, "the rest": 7}, "states_at_the_fermi_level_per_eV_per_atom_of_its_element": {"La 5d": 0.98, "La 4f": 0.24, "Y 4d": 0.85, "Sc 3d": 1.46, "Te 5s": 0.007, "Te 5p": 0.077}}, "ground_state": {"method": "r²SCAN+rVV10", "program": "our DFT code", "energy_above_hull_meV_per_atom": 27, "magnetic_order": "none"}, "notes_on_the_results": {"notes": ["Part of La 5d lies far down, among the s bands, which pull its lower mark down to −8.8 eV, and can pull its centre too, which comes out at −3.09 eV, so neither is given as a value.", "Part of Y 4d lies far down, among the s bands, which pull its lower mark down to −9.1 eV, and can pull its centre too, which comes out at −3.32 eV, so neither is given as a value.", "Within 1.5 eV of the Fermi level the density of states, per eV and atom and averaged over about 0.1 eV, is highest (6.69) at the upper end of that range. Within 1.5 eV of the Fermi level it is lowest (0.091) at the lower end of that range."]}, "run_times": {"this_property": ["Our DFT code, r²SCAN+rVV10 single point with density of states (12 atoms, 256 k-points, 1,800-point k-mesh for the density of states): 99 s on 16 vCPUs (AMD EPYC)."]}}